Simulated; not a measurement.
{"formula": "Y3Mn2Fe7", "space_group": "R-3m", "property": "magnetocrystalline anisotropy and orbital moments", "method": {"name": "r²SCAN with spin–orbit coupling, in the projected form, by second variation, summed by tetrahedra, without the spins' canting", "program": "dft", "known_error": "On 20 ferromagnetic metals in our tests, given their measured structures and orders, it had the measured easy direction for 16 and the anisotropy constant within a factor of two for 10, but another order can reverse its sign. r²SCAN has no unique form for spins that can tilt. On 60 random magnets with small cells, in the DFT code but with smearing, older PAW data and coarser k-meshes, the spin–orbit part in its multicollinear form, which we trust less, differed from the projected form's by a median of 21%, and had the other sign for 6."}, "notes": ["The anisotropy field is 2K/M, the magnetic hardness is √(K/μ₀M²), and the bound on the energy product is for a coercivity as large as that field.", "The anisotropy is for 0 K, and includes the dipolar energy. We haven't tested the orbital moments against measurements.", "An element's sites are numbered as they come in the structure.", "The remaining notes are on the crystal's structure and ground state.", "r²SCAN puts the magnetic metals Cr, Fe and Co too low in energy beside many of their compounds, so one that has been made can seem unstable, most of all where that element is among its competing phases.", "r²SCAN can give a metal moments that are too large, or that the real one lacks, and can choose the wrong order."], "structure": {"cell": {"a": 5.223, "c": 24.939}, "sites": [["Y", "3a", 0, 0, 0], ["Y", "6c", 0, 0, 0.1418], ["Mn", "6c", 0, 0, 0.3327], ["Fe", "3b", 0, 0, 0.5], ["Fe", "18h", 0.1655, 0.8345, 0.4169]], "relaxed_in": "r²SCAN", "starting_structure": "a calculated one from the Alexandria database"}, "values": {"anisotropy_constant_MJ_per_m3": 0.51, "anisotropy_energy_meV_per_magnetic_atom": 0.069, "easy_axis": "c", "direction_is_clear_of_the_k_point_error": true, "anisotropy_field_T": 0.98, "magnetic_hardness_parameter": 0.61, "bound_on_the_energy_product_kJ_per_m3": 336, "spin_magnetisation_T": 1.3, "orbital_moments_μB": {"spins along c": {"Y1": -0.009, "Y2": -0.006, "Mn": 0.002, "Fe1": 0.043, "Fe2": 0.05}, "spins along a": {"Y1": -0.013, "Y2": -0.008, "Mn": 0.0, "Fe1": 0.047, "Fe2": 0.046}}}, "ground_state": {"method": "r²SCAN", "program": "dft", "energy_above_hull_meV_per_atom": 82, "magnetic_order": "ferromagnetic"}, "notes_on_the_results": {"notes": ["Spin–orbit coupling is added to the collinear state by second variation. In r²SCAN the spin moments within atomic spheres are Y1 −0.42, Y2 −0.48, Mn 3.51, Fe1 2.57, Fe2 2.74 μB. The magnetic atoms are taken to be those of Mn, Fe1 and Fe2.", "The easy axis is c. Spins at right angles to it, along a, cost 0.069 meV per magnetic atom more, so K = 0.51 MJ/m³, to within about 0.01 from the k-points and how they are summed.", "In meV per magnetic atom, the energy along a less that along c is made of +0.047 from spin–orbit coupling in second variation with smearing, −0.002 from removing the smearing and +0.025 from the dipolar fields between the atoms (without a sample's shape). Half the change in each element's spin–orbit energy is Y −0.016, Mn −0.005, Fe +0.066. That splits what two elements cause together equally between them, and would add up to the first part if second order were exact.", "Orbital moments are means over a site's atoms, projected on orthogonalised (Löwdin) atomic orbitals, in second variation, and positive where parallel to the atom's spin.", "The dipolar part is summed over the spin density of the run without spin–orbit coupling. It leaves out each atom's field on itself, taking an atom to be all the points that lie nearest to it. With touching spheres as the atoms, it would be +0.026 meV per magnetic atom, in place of +0.025.", "In its projected form, r²SCAN sees the spin density only along the direction that is being tested, so a tilt of the spins away from that direction has no exchange field. Symmetry lets the spins cant when they lie along some of these directions. The projected form leaves out the energy of that canting, which can exceed the whole anisotropy, and reverse its sign.", "The finest k-mesh has 1,568 points. The directions' energies are summed on it by tetrahedra, which have no smearing but converge more slowly with the k-mesh. The density, the spin and orbital moments and the elements' shares have a Gaussian smearing of 0.1 eV. The PAW data and the cutoff, of 561 eV, are the defaults of the DFT code."]}, "run_times": {"this_property": ["r²SCAN single point (12 atoms, 196 k-points, spin-polarised): 26 s on 4 vCPUs (Intel Xeon).", "NumPy and SciPy, dipolar sum over the spin density: 7 s on 4 vCPUs (Intel Xeon).", "r²SCAN single point with force-theorem magnetic anisotropy, continued from the converged state (12 atoms, 196 k-points, 1,568-point k-mesh for the non-self-consistent bands, spin-polarised): 4.0 min on 4 vCPUs (Intel Xeon).", "Together these used 18 vCPU-minutes."]}}